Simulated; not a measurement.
{"formula": "FeSi", "space_group": "P2_13", "property": "dilute substitutional solute", "of": {"solute": "B", "on_the_site_of": "Si"}, "method": {"name": "r²SCAN supercell, relaxed in a fixed cell and corrected for its strain", "program": "dft", "known_error": "In pure non-magnetic metals, plain r²SCAN missed 22 measured heats of solution by 0.13 eV on average and up to 0.5, 32 changes of volume by 0.6 Å³ and up to 3.8, with transition metals' the worst, and 18 bindings with a vacancy by 0.07 eV and up to 0.2, and all three heats at saturation were 0.3 to 0.7 eV too high; no compound was checked; no magnet was checked in this functional."}, "notes": ["One atom of B took the place of one of Si in an antiferromagnetic supercell of 80 atoms that repeats every 9.8 Å, and the atoms were relaxed in the fixed cell. Each of two unlike sites was calculated.", "The remaining notes are on the crystal's structure and ground state.", "r²SCAN can give a metal moments that are too large, or that the real one lacks, and can choose the wrong order."], "caution": "The crystal's structure or ground state is in some doubt; see the notes after the results.", "structure": {"cell": {"a": 4.445}, "sites": [["Fe", "4a", 0.1109, 0.1109, 0.1109], ["Si", "4a", 0.4052, 0.4052, 0.4052]], "relaxed_in": "r²SCAN", "starting_structure": "a calculated one from the Materials Project"}, "values": {"replaces": "Si", "heat_of_solution_from_its_element_eV": 0.87, "chemical_potential_of_the_replaced_atom_for_that_heat_from_its_element_eV": -0.4, "heat_of_solution_at_saturation_eV": 1.24, "change_of_volume_Å3_per_solute_atom": -4.2, "solute_moment_μB": 0.1}, "ground_state": {"method": "r²SCAN", "program": "dft", "energy_above_hull_meV_per_atom": 0, "magnetic_order": "antiferromagnetic", "kind_of_order_is_decided_in_this_method": false}, "notes_on_the_results": {"notes": ["Its heat of solution on Si is 0.87 eV, counted from α-rhombohedral B (space group R-3m). That is for the growth of the host that favours the solute most, with a chemical potential, counted from the element at 0 K, of −0.40 eV for Si, in equilibrium with solid Fe₃Si from our own calculations. The heat would be 1.07 eV on Si. At saturation the heat on Si is 1.24 eV, with chemical potentials, counted from the elements at 0 K, of −0.28 eV for B and −0.30 eV for Si, in equilibrium with solid FeB from the Materials Project. The higher the heat at saturation, the less dissolves there. The other elements' sites weren't calculated, and may be cheaper.", "With the B on Si, relaxing moves the nearest atoms: 7 Fe by 0.07 to 0.23 Å inwards; 1 Si by 0.06 Å outwards. The B ends 0.07 Å off the site, and as nearest neighbours has 7 Fe at 2.08 to 2.42 Å and 4 Si at 2.65 to 2.79 Å. By the cell's stress and the host's bulk modulus, each atom of B would shrink the crystal by 4.2 Å³, or 38% of a mean atom's volume. The B has a moment of 0.15 μB. A real solute's may fluctuate or be screened, which this calculation can't show, and its size and heat depend on it. The cell has a net moment of 2.95 μB, against the solute's.", "On Si the B would change the volume by −4.3 Å³, has next to no moment, and has 7 Fe at 2.14 to 2.50 Å and 6 Si at 2.68 to 2.84 Å.", "No site between the atoms was calculated, and B usually prefers one in a metal. Each cell was relaxed again after the B had been pushed 0.3 Å off its place, so that no symmetry could hold it. That lowered the cell's energy by 0.09 eV for the lone B on Si, and the results above are for that form. A lower form may still have been missed. Zero-point motion and the entropy of vibrations are left out.", "The remaining notes are on the crystal's structure and ground state.", "The magnetic order is undecided, since the lowest states are too close to rank with confidence.", "In its magnetic order, a distortion strains the crystal by up to 1.5% and shifts atoms by up to 0.05 Å, which is averaged out in the structure that is given."]}, "run_times": {"this_property": ["Choice of a supercell: 2 s on 16 vCPUs (Intel Xeon).", "r²SCAN single point (16 atoms, 900 k-points, spin-polarised): 93 s on 16 vCPUs (AMD EPYC).", "r²SCAN single point, 5 runs (spin-polarised): from 78 s (16 atoms, 900 k-points) to 16 min (80 atoms, 180 k-points) on 16 vCPUs (AMD EPYC), summing to 48 min.", "r²SCAN relaxation in a fixed cell, 7 runs (80 atoms, 3×3×3 k-mesh, spin-polarised): from 3.9 min (5 steps) to 11 min (10 steps) on 16 vCPUs (AMD EPYC), summing to 43 min.", "Together these used 25 vCPU-hours.", "Its runs, timed or not, include those on the perfect crystal, but not any shared ones behind its elements' energies and its competing phases."]}}